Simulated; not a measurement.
{"formula": "AcBi3S6", "space_group": "P2_1/m", "property": "point defect", "of": {"defect": "interstitial S"}, "method": {"name": "r²SCAN+rVV10 supercell at one k-point, searched from several starting structures in PBEsol, corrected for its size, and set against HSE06's band edges", "program": "VASP 6.6.1, with our DFT code for the band edges and the permittivity, and pydefect 0.10.1 for the correction", "known_error": "This sort of defect wasn't checked systematically, but donors' levels deeper than 0.1 eV were 0.4 eV from measured ones on average, and anion vacancies' 0.6 eV; formation energies were 0.5 eV off for Schottky and Frenkel pairs, nearly all in halides, and a like calculation of neutral oxygen vacancies was 0.8 eV off."}, "notes": ["Charges from +4 to −2 were calculated, in a supercell of 60 atoms whose images lie 11.6 Å apart. There, at one mean-value k-point, away from Γ, VASP relaxed 23 defect structures with PBEsol, and then, with r²SCAN+rVV10, the best at each charge that the defect held. A relaxation stops, often at its first step in the second functional, once it is predicted to gain under 4 meV more in the first or 8 meV in the second, and that gain is counted. One that runs out of steps may have up to 50 meV left. The size correction (after Kumagai and Oba) uses a static permittivity of 22 to 51 by axis.", "The remaining notes are on the crystal's structure and ground state.", "Without spin–orbit coupling, the gap in r²SCAN+rVV10 of a compound of Pb, Bi or Po can be far wider than the real one, as it is in PbTe and Bi₂Te₃.", "With spin–orbit coupling a gap in r²SCAN+rVV10 is usually too narrow, so it needn't be nearer the real one than the gap without."], "structure": {"cell": {"a": 11.604, "b": 4.088, "c": 11.766, "beta": 107.63}, "sites": [["Bi", "2e", 0.0551, 0.25, 0.1645], ["Bi", "2e", 0.3445, 0.25, 0.9042], ["Bi", "2e", 0.814, 0.25, 0.5206], ["Ac", "2e", 0.4545, 0.25, 0.3059], ["S", "2e", 0.0256, 0.25, 0.3835], ["S", "2e", 0.0996, 0.25, 0.9259], ["S", "2e", 0.3816, 0.25, 0.5353], ["S", "2e", 0.5745, 0.25, 0.8969], ["S", "2e", 0.6994, 0.25, 0.2486], ["S", "2e", 0.7572, 0.25, 0.7247]], "relaxed_in": "r²SCAN+rVV10", "starting_structure": "a calculated one from the Open Quantum Materials Database"}, "values": {"host_band_gap_eV": 2.04, "stable_charges": [4, 3, 2, 0, -2], "further_charges_may_be_stable": true, "transition_levels": [{"charges": "+4/+3", "above_valence_band_eV": 0.26, "below_conduction_band_eV": 1.78}, {"charges": "+3/+2", "above_valence_band_eV": 0.32, "below_conduction_band_eV": 1.72}, {"charges": "+2/0", "above_valence_band_eV": 0.89, "below_conduction_band_eV": 1.15}, {"charges": "0/-2", "above_valence_band_eV": 1.55, "below_conduction_band_eV": 0.48}], "formation_energy_with_fermi_level_at_valence_band_top_eV": {"+4": -1.14, "+3": -0.88, "+2": -0.56, "+1": 0.84, "0": 1.22, "-1": 3.41, "-2": 4.32}, "formation_energy_with_fermi_level_in_mid_gap_eV": 1.22, "growth_for_these_energies": {"favours_the_defect": "most", "chemical_potentials_from_elements_at_0_K_eV": {"S": -0.31}, "in_equilibrium_with": ["solid Bi₂S₃ from the Materials Project", "solid AcS₂ (structure by analogy)"]}, "opposite_growth": {"chemical_potentials_from_elements_at_0_K_eV": {"S": -0.77}, "in_equilibrium_with": ["elemental Bi", "solid Ac₂S₃ (structure by analogy)"], "adds_to_formation_energy_eV": 0.46}, "unpaired_electrons": {"+4": 0, "+3": 1, "+2": 0, "0": 0, "-2": 0}, "capture_of_a_carrier": {"charge_before": 3, "captures": "electron", "zero_phonon_line_eV": 1.72, "relaxation_energy_eV": 0.27, "mean_phonon_energy_meV": 30, "huang_rhys_factor": 9.0, "classical_barrier_to_nonradiative_capture_eV": 1.92, "emission_peak_if_radiative_eV": 1.45, "emission_width_at_300_K_eV": 0.3}}, "ground_state": {"method": "r²SCAN+rVV10", "program": "our DFT code", "energy_above_hull_meV_per_atom": 0, "magnetic_order": "none"}, "notes_on_the_results": {"notes": ["Aligned by the mean electrostatic potential, HSE06's valence-band top lies 0.29 eV below r²SCAN+rVV10's, and its conduction-band bottom 0.11 eV above r²SCAN+rVV10's, whose gap is 1.64 eV with the supercell's settings. These values leave out spin–orbit coupling, which narrows the ground state's gap by 0.62 eV. Unless it is said below, a deep level stays put while those edges move, so its depth changes by that edge's shift.", "The level (+2/0) takes more than one electron at once (negative U), and there the charge +1 lies 0.51 eV higher. The level (0/−2) takes more than one electron at once (negative U), and there the charge −1 lies 0.64 eV higher.", "At a charge of −2, it has 3 Bi at 2.63 to 2.72 Å and 5 S at 3.01 to 3.13 Å. At a charge of 0, it has 1 S at 2.10 Å, and one S atom has moved 1.2 Å away from it. At a charge of +2, it has 2 S at 2.04 to 2.10 Å. At a charge of +3, with one unpaired electron and 41% of the atoms' spin on two S, it has 2 S at 2.01 to 2.05 Å. At a charge of +4, it has 3 S at 2.02 to 2.12 Å.", "From its element at 0 K, whatever else that would form, it costs 0.31 eV less.", "At a charge of +3 the defect can capture an electron from the conduction-band bottom, which frees 1.72 eV. The atoms then move, by 2.4 amu^½ Å in mass-weighted distance, and give 0.27 eV to phonons, so the emission peaks at 1.45 eV. Of that relaxation, 0.08 eV is the correction for the cell's size, mostly for the ions' polarisation beyond it. The motion and its forces are only those within the cell. By the forces that set off that motion, the phonons' mean energy is 30 meV, and so the Huang–Rhys factor is 9.0. That makes the band 0.21 eV wide at half its height in the cold, and 0.30 eV at 300 K. The two states' parabolas cross 1.9 eV up, which is the classical barrier to capture without light. Any error in HSE06's gap passes into these energies. Stiff modes rule the phonons' mean energy, so the Huang–Rhys factor is a lower bound. In our tests in GaN, this method's emission peaks were 0.15 to 0.9 eV too low.", "That near the valence-band top, and at so high a charge, (+4/+3) may not lie in the gap at all, given the error of the correction for the cell's size. The search stops at a charge of +4, though the defect has more electrons to lose. So a level may be missing, and the formation energy too high where the Fermi level is low. Not every starting structure settled in the search for a distortion that traps a hole at a charge of −2, so a lower state at a charge of −1 may have been missed.", "With the Fermi level less than 0.29 eV above the valence-band top its energy is below zero, so it would form until it had pushed the Fermi level back.", "The level (+4/+3) lies inside r²SCAN's own valence band, and would leave the gap if it moved with that edge to HSE06's. The charge +3 is stable by only 0.03 eV, which is within this method's error, so it may not be stable at all. Each charge's spin was chosen at a k-point that splits degenerate levels, and in PBEsol unless another came close there, so a higher one may be the true one. Only its likeliest places were calculated, so a lower one may have been missed. Only the nearest neighbours are listed, so longer bonds may be left out."]}, "run_times": {"this_property": ["Our DFT code, r²SCAN single point, 2 runs (20 atoms): 63 s (18 k-points) and 72 s (84 k-points) on 4 vCPUs (Intel Xeon).", "Our DFT code, r²SCAN single point with band energies, 3 runs (20 atoms, 18 k-points): from 47 s (bands at 35 k-points) to 75 s (bands at 67 k-points) on 4 vCPUs (Intel Xeon), summing to 3.2 min.", "Our DFT code, r²SCAN single point with band energies (20 atoms, 48 k-points, bands at 4 k-points): 26 s on 16 vCPUs (Intel Xeon).", "Our DFT code, HSE06 single point with band energies (20 atoms, 15 k-points, bands at 3 k-points): 1.9 min on 32 vCPUs (Intel Xeon).", "Our DFT code, r²SCAN DFPT Γ-point phonons, permittivity and Born charges with their ground state (20 atoms, 36 k-points, 144-point k-mesh for the field's response in a reduced basis): 36 min on 16 vCPUs (Intel Xeon).", "Our DFT code, r²SCAN DFPT permittivity and Born charges with their ground state (20 atoms, 120 k-points, 384-point k-mesh for the field's response in a reduced basis): 20 min on 16 vCPUs (Intel Xeon).", "pydefect, finite-size charge corrections, 26 runs: 1 to 3 s each on 4 vCPUs (AMD EPYC), summing to 58 s.", "Its runs, timed or not, include those on the perfect crystal, and any on an element, but not those behind its hull of competing phases."]}}